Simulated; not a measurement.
{"formula": "Mg4NiSn", "space_group": "Immm", "property": "orbital make-up of the electronic states", "method": {"name": "r²SCAN, with Löwdin's projections of the states", "program": "our DFT code", "known_error": "In our tests on 61 crystals, our DFT code and VASP agreed within 0.05 eV on a centre and 1 point on a share nine times in ten, but another choice of orbitals often changes a share by 10 to 60% of itself, and typically moves a centre by 0.1 eV, or by 0.3 for an early metal's d and 0.7 for a metal's p."}, "notes": ["Our DFT code projects the states on free atoms' orbitals, made orthogonal by Löwdin's method, and our own script averages over energy, so counts and shares are approximate.", "A shell's centre is the mean energy of the middle 80% of its filled states, over all its element's atoms, and its marks are the means around their 10% and 90% points. Its count includes its share of the bonds, so a formally empty shell has one too.", "Energies are from the Fermi level, and states are counted down to −12 eV, or −17 for Sn 5s and Sn 5p. A shell may have gaps between its marks, so its centre is a mean and needn't be a level. Weight in a distant band can pull a mark far out, and the centre too.", "Densities of states are of both spins, and are converged to about 5%, except beside narrow peaks and in dips. Those at the Fermi level are averaged over about 0.1 eV, so beside a steep edge they take in its tail.", "These states are calculated without spin–orbit coupling, which would split Sn 5p."], "caution": "Some of these results are doubtful; see the notes after them.", "values": {"filled_shells": {"Ni 3d": {"electrons_per_atom": 9.1, "centre_eV": -1.89, "lower_mark_eV": -2.9, "upper_mark_eV": -1.0}, "Sn 5s": {"electrons_per_atom": 1.8, "centre_eV": -7.6, "lower_mark_eV": -8.9, "upper_mark_eV": -3.3}, "Sn 5p": {"electrons_per_atom": 4.3, "centre_eV": -2.69, "lower_mark_eV": -4.9, "upper_mark_eV": -0.8}}, "states_at_the_fermi_level_per_eV_per_atom": 0.24, "mean_states_per_eV_per_atom_in_ranges_from_the_fermi_level": {"−1.5 to 0 eV": 0.59, "−0.3 to 0 eV": 0.28, "0 to 0.3 eV": 0.29, "0 to 1.5 eV": 0.38}, "shares_at_the_fermi_level_percent": {"Sn 5p": 24, "Ni 3d": 18, "Sn 5s": 2, "the rest": 56}, "states_at_the_fermi_level_per_eV_per_atom_of_its_element": {"Ni 3d": 0.27, "Sn 5s": 0.024, "Sn 5p": 0.35}}, "structure": {"cell": {"a": 5.058, "b": 7.122, "c": 13.59}, "sites": [["Mg", "4g", 0, 0.2893, 0], ["Mg", "4i", 0, 0, 0.1667], ["Mg", "8l", 0, 0.2607, 0.3714], ["Ni", "4e", 0.2791, 0, 0], ["Sn", "4j", 0.5, 0, 0.3148]], "relaxed_in": "r²SCAN", "starting_structure": "a calculated one from the Alexandria database"}, "ground_state": {"method": "r²SCAN", "program": "our DFT code", "energy_above_hull_meV_per_atom": 41, "magnetic_order": "none"}, "notes_on_the_results": {"notes": ["Within 1.5 eV of the Fermi level the density of states, per eV and atom and averaged over about 0.1 eV, is highest (1.17) at the lower end of that range. Within 1.5 eV of the Fermi level it is lowest (0.24) at the Fermi level.", "The rest of the states lies in shells that aren't named, such as most elements' outer s, or in no orbital, as between the atoms. At the Fermi level it is so large that the named shells are a poor description. Most metals' empty p shells aren't projected on, so their neighbours' counts and shares take in part of that weight."]}, "run_times": {"this_property": ["Our DFT code, r²SCAN single point with density of states (12 atoms, 8×8×8 k-mesh, 14×14×14 k-mesh for the density of states): 53 s on 16 vCPUs (AMD EPYC)."]}}